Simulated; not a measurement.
{"material": "amorphous C₆₅H₂₁Si₁₄ at 1.864 g/cm³", "nominal_atomic_percent": {"C": 65.0, "H": 21.0, "Si": 14.0}, "how_its_cells_were_made": "Learned potentials (NEPs) cooled 6 melts of about 114 atoms (starting temperature 4000 K) at 8.8 to 140 K/ps, at the stated density. Of several coolings of each, the amorphous one of lowest energy was annealed by the learned potential PET-MAD. The amorphous ones were 5 from NEP89. VASP, in r²SCAN+rVV10 without spin, then relaxed each glass's atoms at 0 K. Springs hindered gas molecules from forming while it was hot. The density is an input. So fast a quench leaves far more dangling bonds than a real film has, and the composition may really crystallise or unmix.", "remarks": ["Some of these results are doubtful; see the notes after them."], "cells": 5, "density": {"method": "It's an input.", "g_per_cm3": 1.86}, "pressure": {"method": "The static pressure at that density, in r²SCAN+rVV10 by our DFT code.", "known_error": "It was within 1.5 GPa of VASP's in 19 films. It depends on the quench, and isn't a prediction of a deposited film's stress.", "gpa": -0.7}, "thermal_conductivity": {"method": "Calculated by the harmonic theory of Allen and Feldman, in r²SCAN+rVV10 without spin, by our plane-wave PAW DFT code. That relaxed each cell's atoms again at its volume, to 0.003 eV/Å, and found its force constants by perturbation theory, at 500 eV and the k-point (¼, ¼, ¼). They were interpolated to 4×4×4 wavevectors. The long-ranged forces of the Born charges are left out in every cell, where the filled and empty levels at that k-point, which may be a defect's, lie within 0.5 eV, and the levels there are smeared by 0.05 eV. A mode's diffusivity sums its couplings to the others by the heat flux, and we gave that sum's delta function a Gaussian's standard deviation of 2.2 to 2.3 meV, which is four spacings of the lower half of the modes. The modes have Bose–Einstein statistics, and the structure is frozen at every temperature. Anharmonicity, the long free paths of sound waves, any electrons' heat and a film's interfaces are left out.", "known_error": "It failed its check, and can read far too low. For 17 films of silicon nitride, silicon and carbon at room temperature, it gave a median 0.7 of the measured value, and 0.4 to 1.0 for eight in ten. It told them apart no better than one constant does. Hydrogenated silicon came out at a third of the measured value, and a bulk diamond-like carbon at under a tenth. Three carbon films read 0.8 to 1.5 at room temperature, and 0.4 to 0.9 at 100 K.", "numerical_tests": "In tests on ten networks' cells, more k-points moved the value at 300 K by 1% or less, and the Born charges' forces by up to 3%. Twice the atoms raised silicon's by 11%. VASP's force constants, with our own sum, agreed within about 1% in one cell.", "at_300_k_w_per_m_k": 0.858, "its_standard_error_over_the_cells": 0.03, "by_cell_at_300_k_w_per_m_k": {"1": 0.917, "2": 0.872, "3": 0.752, "4": 0.878, "5": 0.873}, "thermal_diffusivity_at_300_k_mm2_per_s": 0.534, "by_temperature_w_per_m_k": {"100 K": 0.35, "150 K": 0.532, "200 K": 0.672, "250 K": 0.778, "300 K": 0.858, "400 K": 0.969, "500 K": 1.04, "600 K": 1.08}}, "minimum_thermal_conductivity": {"method": "Cahill and Pohl's formula, for comparison, with the speeds of sound from Voigt's averages of VASP's r²SCAN+rVV10 elastic constants. For those a learned potential proposed how the ions follow a strain.", "known_error": "For 17 films, the value at 300 K was a median 0.75 of the measured one, and 0.55 to 1.5 for eight in ten. It told them apart no better than one constant does.", "longitudinal_and_transverse_speeds_km_per_s": [8.57, 5.0], "at_300_k_w_per_m_k": 1.5, "at_high_temperature_w_per_m_k": 2.1}, "thermodynamics": {"method": "Our harmonic sums over the same r²SCAN+rVV10 modes of our DFT code, at constant volume.", "known_error": "They weren't checked against measurements. They leave out anharmonicity, expansion, the glass transition and the configurational entropy.", "heat_capacity_j_per_g_k": {"100 K": 0.223, "150 K": 0.392, "200 K": 0.559, "250 K": 0.717, "300 K": 0.863, "400 K": 1.11, "500 K": 1.3, "600 K": 1.44}, "vibrational_entropy_at_300_k_j_per_k_and_mole_of_atoms": 7.97, "zero_point_energy_mev_per_atom": 172.0}, "vibrations": {"method": "Our sums over the same harmonic r²SCAN+rVV10 modes and Allen–Feldman diffusivities of our DFT code, with the cells pooled. A participation ratio is 1 where all atoms share a mode's energy equally.", "known_error": "They weren't checked against measurements. In four cells of various glasses, VASP's wavenumbers agreed within about 5 cm⁻¹ (root mean square). So small a cell describes the lowest band poorly, and overstates a localised mode's participation ratio.", "columns": ["per cent of the modes", "their mean diffusivity in mm²/s", "per cent of the conductivity at 300 K", "their mean participation ratio at Γ"], "by_wavenumber_per_cm": {"0 to 200": [8.1, 0.955, 34.1, 0.28], "200 to 400": [14.8, 0.665, 37.6, 0.33], "400 to 600": [14.5, 0.424, 17.9, 0.35], "600 to 800": [14.7, 0.254, 7.3, 0.31], "800 to 1000": [12.0, 0.136, 2.0, 0.18], "1000 to 1200": [9.1, 0.113, 0.7, 0.15], "1200 to 1400": [11.1, 0.072, 0.3, 0.14], "1400 to 1600": [7.5, 0.035, 0.1, 0.1], "1600 to 1800": [0.9, 0.006, 0.0, 0.04], "1800 to 2000": [0.2, 0.0, 0.0, 0.02], "2000 to 2200": [0.4, 0.004, 0.0, 0.01], "2200 to 2400": [0.3, 0.0, 0.0, 0.01], "2600 to 2800": [0.1, 0.0, 0.0, 0.01], "2800 to 3000": [1.5, 0.0, 0.0, 0.01], "3000 to 3200": [4.2, 0.001, 0.0, 0.01], "3200 to 3400": [0.6, 0.0, 0.0, 0.01]}}, "notes_on_the_results": {"remarks": ["1 of the 6 melts ended with crystallites or stacked layers, and is left out."]}, "run_times": ["r²SCAN+rVV10 relaxation, perturbation theory and Allen–Feldman sums in our DFT code, 5 runs (114 to 115 atoms): 483 to 547 s each on 16 vCPUs (AMD EPYC)."]}